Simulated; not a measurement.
{"formula": "PdIn6Sn2", "space_group": "Amm2", "property": "plasma frequency and Fermi velocity", "method": {"name": "r²SCAN", "program": "The DFT code and BoltzTraP2 26.3.1", "known_error": "In our tests on 28 metals, its plasma frequencies missed the measured ones by 13% in the median and were mostly too high, most of all in the magnets Fe and FeSn, at 1.7 and 2.6 times the measured."}, "notes": ["BoltzTraP2 interpolated the bands from 2735 irreducible k-points. The sums over the Fermi surface are at 300 K, without spin–orbit coupling. The plasma frequency is Drude's, unscreened. All electrons are taken to have one mean free path λ, which isn't calculated. Correlations that make electrons heavier are left out.", "The remaining notes are on the crystal's structure and ground state.", "r²SCAN puts grey tin, the reference for Sn, about 0.1 eV per atom too far below white tin, the metal (against the real difference in Mehl et al., arXiv:2010.07168). So a metal's formation energy can be about 0.1 eV too high for each Sn atom, as our fit to measured intermetallics also finds, with a wide scatter. That changes its energy above the hull only where elemental Sn is a competing phase."], "structure": {"cell": {"a": 4.172, "b": 14.881, "c": 7.223}, "sites": [["Pd", "2a", 0, 0, 0], ["In", "2a", 0, 0, 0.3944], ["In", "2b", 0.5, 0, 0.7217], ["In", "4d", 0, 0.1723, 0.8187], ["In", "4e", 0.5, 0.1108, 0.1268], ["Sn", "4e", 0.5, 0.19, 0.5035]], "relaxed_in": "r²SCAN", "starting_structure": "a calculated one from the Alexandria database"}, "values": {"plasma_frequency_eV": 5.64, "rms_fermi_velocity_1e5_m_per_s": 8.34, "resistivity_times_mean_free_path_1e-16_ohm_m2": 13.8, "lowest_plasma_frequency_eV": 4.89, "highest_plasma_frequency_eV": 6.4, "resistivity_times_mean_free_path_along_best_axis_1e-16_ohm_m2": 11.4, "resistivity_times_mean_free_path_along_worst_axis_1e-16_ohm_m2": 17.5}, "ground_state": {"method": "r²SCAN", "program": "dft", "energy_above_hull_meV_per_atom": 61, "magnetic_order": "none"}, "notes_on_the_results": {"notes": ["The plasma frequency is 6.40 eV along a, 5.53 along c and 4.89 along b, with a root mean square of 5.64. On their own k-mesh, these sums have 0.44 states per eV and atom at the Fermi level.", "The resistivity times λ is 11.4 × 10⁻¹⁶ Ω m² along a, 13.9 along c and 17.5 along b, with a harmonic mean of 13.8."]}, "run_times": {"this_property": ["r²SCAN single point with band energies (9 atoms, 192 k-points, bands at 70 k-points): 33 s on 4 vCPUs (AMD EPYC).", "r²SCAN single point with band energies, 9 runs (9 atoms, 192 k-points): from 19 s (bands at 320 k-points) to 62 s (bands at 1,367 k-points) on 16 vCPUs (AMD EPYC), summing to 5.3 min.", "BoltzTraP2, band interpolation and Boltzmann transport, 5 runs (9 atoms): from 10 s (9 bands, 70 irreducible k-points) to 48 s (10 bands, 2,735 irreducible k-points) on 4 vCPUs (Intel Xeon), summing to 99 s.", "Together these used 94 vCPU-minutes."]}}